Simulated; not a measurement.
{"formula": "YbAg3Al2", "space_group": "Cmmm", "property": "Bader charges", "method": {"name": "r²SCAN, with Bader's analysis of the density", "program": "our DFT code", "known_error": "In our tests on over 100 crystals, our DFT code's and VASP's mean charges of an element differed by 0.01 e in the median, and by about 0.3 e at most, in perchlorates, where our DFT code's match a calculation with all the electrons."}, "notes": ["Sites are numbered by element in the order of the structure's list, and are given only where an element's atoms differ by 0.05 e or more.", "A Bader charge is not an oxidation state: in a salt it's usually smaller, and in an alloy it also counts how the atoms share the space.", "Our own script averages the atoms' charges, and gives any maximum of the density on a bond between two like atoms of a non-metal or metalloid to those atoms.", "Electrons between the atoms, as in an electride, count as an atom's unless the density has a maximum there.", "The values leave out spin–orbit coupling.", "The remaining notes are on the crystal's structure and ground state.", "r²SCAN binds trivalent Yb too weakly, by about 0.6 eV for each Yb atom beyond its usual error, and divalent YbCl₂ by 0.4, in our tests against measurement. It also puts Yb's filled 4f levels too high, which narrows the gap of a compound of divalent Yb or closes it."], "caution": "The crystal's structure or ground state is in some doubt; see the notes after the results.", "values": {"mean_charges_e": {"Yb": 1.45, "Ag": -0.95, "Al": 0.71}, "charges_of_unlike_sites_e": {"Ag1": -0.85, "Ag2": -1.01}, "mean_basin_volumes_Å3": {"Yb": 17.5, "Ag": 22.7, "Al": 14.8}}, "structure": {"cell": {"a": 5.353, "b": 9.573, "c": 4.499}, "sites": [["Yb", "2a", 0, 0, 0], ["Ag", "2c", 0.5, 0, 0.5], ["Ag", "4i", 0, 0.3216, 0], ["Al", "4f", 0.25, 0.25, 0.5]], "relaxed_in": "r²SCAN", "starting_structure": "a guess, made by putting other elements into another crystal's structure, and relaxing or resizing it with learned potentials"}, "ground_state": {"method": "r²SCAN", "program": "our DFT code", "energy_above_hull_meV_per_atom": 0, "magnetic_order": "none"}, "notes_on_the_results": {"notes": ["The remaining notes are on the crystal's structure and ground state.", "Spin–orbit coupling takes the ground state's density of states at the Fermi level from 0.57 to 1.41 per eV per atom. So large a change may come from a sharp peak, and is then unreliable."]}, "run_times": {"this_property": ["Our DFT code, r²SCAN single point with Bader charges (6 atoms, 768 k-points): 49 s on 4 vCPUs (Intel Xeon)."]}}